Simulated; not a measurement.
{"formula": "La3CuSiS7", "space_group": "P6_3", "property": "point defect", "of": {"defect": "F on S's site", "site": ["S", "6c", 0.1161, 0.5899, 0.2752]}, "method": {"name": "r²SCAN supercell at one k-point, searched from several starting structures in PBEsol, corrected for its size, and set against HSE06's band edges", "program": "VASP 6.6.1, with our DFT code for the band edges and the permittivity, and pydefect 0.10.1 for the correction", "known_error": "Twenty donors' levels were 0.15 eV from measured ones on average, but the seven deeper than 0.1 eV were 0.4 off and the worst 1.4; formation energies were 0.5 eV off for Schottky and Frenkel pairs, nearly all in halides, and a like calculation of neutral oxygen vacancies was 0.8 eV off."}, "notes": ["The remaining notes are on the crystal's structure and ground state.", "r²SCAN puts Cu's and Ag's filled d levels too high, so such a compound's gap is typically 0.6 to 1.1 eV too narrow, and can close."], "caution": "Some of these results are doubtful; see the notes after them.", "structure": {"cell": {"a": 10.358, "c": 5.851}, "sites": [["La", "6c", 0.1233, 0.3568, 0], ["Cu", "2a", 0, 0, 0.0223], ["Si", "2b", "1/3", "2/3", 0.4138], ["S", "2b", "1/3", "2/3", 0.7732], ["S", "6c", 0.0843, 0.2466, 0.5135], ["S", "6c", 0.1161, 0.5899, 0.2752]], "relaxed_in": "r²SCAN", "starting_structure": "a calculated one from the Materials Project"}, "values": {"host_band_gap_eV": 2.67, "stable_charges": [1, -1], "transition_levels": [{"charges": "+1/-1", "above_valence_band_eV": 2.27, "below_conduction_band_eV": 0.4}], "formation_energy_with_fermi_level_at_valence_band_top_eV": {"+1": -0.57, "-1": 3.98}, "formation_energy_with_fermi_level_in_mid_gap_eV": 0.76, "growth_for_these_energies": {"favours_the_defect": "most", "chemical_potentials_from_elements_at_0_K_eV": {"F": -4.44, "S": -1.23}, "in_equilibrium_with": ["elemental Si", "solid Cu₄Si from our own calculations", "solid LaSF from the Materials Project", "solid La₂SF₄ from OQMD"]}}, "ground_state": {"method": "r²SCAN", "program": "our DFT code", "energy_above_hull_meV_per_atom": 0, "magnetic_order": "none"}, "notes_on_the_results": {"notes": ["Charges from +1 to −1 were calculated, in a supercell of 48 atoms whose images lie 10.4 Å apart. There, at one mean-value k-point, away from Γ, VASP relaxed 13 defect structures with PBEsol, and then, with r²SCAN, the best at each charge that the defect held. A relaxation stops, often at its first step in the second functional, once it is predicted to gain under 4 meV more in the first or 8 meV in the second, and that gain is counted. One that runs out of steps may have up to 50 meV left. The size correction (after Kumagai and Oba) uses a static permittivity of 14.1 to 15.8 by axis. Of three sites it is on the one that is lowest at a charge of +1, by 0.08 and 0.57 eV in PBEsol. Its other charges were started only there, and on another site its levels may differ.", "Aligned by the mean electrostatic potential, HSE06's valence-band top lies 0.49 eV below r²SCAN's, and its conduction-band bottom 0.14 eV above r²SCAN's, whose gap is 2.04 eV with the supercell's settings. Unless it is said below, a deep level stays put while those edges move, so its depth changes by that edge's shift.", "The level (+1/−1) takes more than one electron at once (negative U), and there the charge 0 lies 0.34 eV higher by a hydrogen-like estimate.", "At a charge of +1, it has 1 Si at 1.70 Å and 2 La at 2.87 to 3.24 Å, where S had 1 Si at 2.14 Å and 3 La at 2.93 to 3.09 Å (of which 1 La is now 3.75 Å away), and lies 0.6 Å off the site. At a charge of −1, it has 2 La at 2.39 to 2.49 Å, where S had 1 Si at 2.14 Å and 3 La at 2.93 to 3.09 Å (of which 1 La is now 4.11 Å away and 1 Si is now 3.17 Å away), and lies 1.3 Å off the site.", "Much of the conduction-band bottom lies on La, whose 4f levels r²SCAN misplaces, so the defect's levels are less sure than usual.", "F₂ is taken as no richer than at 1000 K and 1 bar, and all else is at 0 K. With the Fermi level less than 0.57 eV above the valence-band top its energy is below zero, so it would form until it had pushed the Fermi level back.", "Only the nearest neighbours are listed, so longer bonds may be left out. HSE06 often makes so wide a gap too narrow, by a few tenths of an eV or, in the widest, by over 2 eV, so levels may lie further from one edge or both than is given, and one just inside the true gap may be missed. The edges' error also passes into the formation energies of charged states, and of those with a shallow or localised carrier."]}, "run_times": {"this_property": ["Our DFT code, r²SCAN single point (24 atoms, 36 k-points): 25 s on 4 vCPUs (AMD EPYC).", "Our DFT code, HSE06 single point with band energies (24 atoms, 36 k-points, bands at 2 k-points): 3.6 min on 32 vCPUs (AMD EPYC).", "Our DFT code, r²SCAN single point with band energies (24 atoms, 45 k-points, bands at 4 k-points): 33 s on 4 vCPUs (AMD EPYC).", "Our DFT code, r²SCAN DFPT Γ-point phonons, permittivity and Born charges with their ground state (24 atoms, 45 k-points, further k-points of its own for the field's response): 2.7 min on 16 vCPUs (AMD EPYC).", "pydefect, finite-size charge corrections, 13 runs: 2 to 3 s each on 4 vCPUs, summing to 27 s.", "Its runs, timed or not, include those on the perfect crystal, and any on an element, but not those behind its hull of competing phases."]}}